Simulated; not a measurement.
{"formula": "CaCoP", "space_group": "C2/m", "property": "relaxed structure and formation energy", "method": {"name": "r²SCAN", "program": "dft", "known_error": "On compounds other than oxides and halides in our tests, it missed measured formation enthalpies by 0.06 eV per atom and volumes by 1.6% on average. Its competing phases and elements may have used any of our builds. Put on one zero, their energies agreed within 0.13 meV per atom in nine of ten, but about one magnetic run in fifty ended in another state."}, "notes": ["A learned potential took the relaxation's first steps, and DFT finished it. No distortion of lower symmetry was looked for, except any that an order of spins or orbitals brings, so the crystal may be unstable against one.", "The hull is built from a list of measured and predicted phases of these elements, in the same method. Most of those were relaxed by a learned potential and then loosely by DFT, which in a few left the potential's cell as it was.", "In our tests the cohesive energies of 22 transition metals missed by 0.4 eV per atom on average, and a compound carries its elements' errors in proportion.", "The states at the Fermi level are averaged over about 0.1 eV.", "The formation energy is relative to fcc Ca, ferromagnetic fcc Co (lower in r²SCAN than its usual form) and black P (measured enthalpies usually start from red P or else from white P, which lies higher).", "r²SCAN puts the magnetic metals Cr, Fe and Co too low in energy beside many of their compounds, so one that has been made can seem unstable, most of all where that element is among its competing phases. In our tests, the formation energies of CoSb, Co₂P, Zr₂Co, HfCo₂, FeGe, FeSi and Cr₃Si lay about 0.1 to 0.2 eV per atom above measured ones, but those of Pt's alloys with Cr or Fe (CrPt₃, FePt, FePt₃ and Fe₃Pt) lay about as far below."], "values": {"formation_energy_eV_per_atom": -0.77, "energy_above_hull_meV_per_atom": 144, "cohesive_energy_eV_per_atom": 4.17, "band_gap_eV": 0.0, "states_at_fermi_level_per_eV_per_atom": 0.43, "unenhanced_sommerfeld_coefficient_mJ_per_K2_per_mol_of_atoms": 1.0, "density_g_per_cm3": 3.93, "volume_Å3_per_atom": 18.31, "magnetic_order": "none", "dimensions_of_bonding": 3, "is_polar": false, "nearest_neighbours_Å": {"Co–P": 2.12, "Ca–Co": 2.92}, "neighbours": {"Ca": "5 Co at 2.92 to 3.17 Å, 7 P at 3.03 to 3.49 Å and 4 Ca (1 at 3.53, 1 at 3.55 and 2 at 3.73 Å)", "Co": "3 P (2 at 2.12 and 1 at 2.22 Å), 2 Co at 2.49 Å and 5 Ca at 2.92 to 3.17 Å", "P": "3 Co (2 at 2.12 and 1 at 2.22 Å) and 7 Ca at 3.03 to 3.49 Å"}, "lowest_mixture_of_other_formulas": [{"formula": "Ca3P2", "space_group": "C2/m", "share_of_atoms": 0.417, "formation_energy_eV_per_atom": -1.334, "structure_is_from": "OQMD"}, {"formula": "CaCo2P2", "space_group": "I4/mmm", "share_of_atoms": 0.417, "formation_energy_eV_per_atom": -0.858, "structure_is_from": "the Materials Project"}, {"formula": "Co", "share_of_atoms": 0.167}], "energy_above_that_mixture_meV_per_atom": 144}, "structure": {"cell": {"a": 10.537, "b": 3.893, "c": 5.571, "beta": 105.87}, "sites": [["Ca", "4i", 0.1076, 0, 0.3068], ["Co", "4i", 0.2055, 0, 0.8635], ["P", "4i", 0.3756, 0, 0.2027]], "relaxed_in": "r²SCAN", "before_relaxation": {"source": "a calculated one from the Alexandria database", "space_group": "C2/m", "cell": {"a": 10.563, "b": 3.931, "c": 5.593, "beta": 105.89}, "sites": [["Ca", "4i", 0.1081, 0, 0.3071], ["Co", "4i", 0.2047, 0, 0.8632], ["P", "4i", 0.3772, 0, 0.2033]]}}, "notes_on_the_results": {"notes": ["Through its 7 P, Ca shares faces with 4 Ca and 1 Co, edges with 10 Ca and 4 Co, and corners with 8 Ca and 10 Co. Through its 3 P, Co shares a face with 1 Ca, edges with 4 Ca and 2 Co, and corners with 10 Ca and 2 Co (Co–P–Co 134°).", "Another structure of this formula, one from Alexandria in space group P4/nmm, lies 56 meV per atom below the crystal. That structure has a formation energy of −0.825 eV per atom and 19.1 Å³ per atom, and is listed with 6 atoms in its primitive cell. On its own mesh of k-points, that structure's gap is zero in r²SCAN (a full calculation may find another magnetic order, and a gap that differs by about 1 eV).", "No lower state came from starting with parallel or opposed spins."]}, "run_times": {"relaxation_and_ground_state": ["The learned potential PET-OMat, first guess at the structure, which DFT may not use (6 atoms): 5 s on 4 vCPUs (AMD EPYC).", "r²SCAN single point, 8 runs (6 atoms): from 15 s (336 k-points, light settings) to 45 s (336 k-points, spin-polarised, light settings) on 4 vCPUs (Intel Xeon), summing to 3.0 min.", "r²SCAN single point, 5 runs: from 11 s (12 atoms, 180 k-points, spin-polarised, light settings) to 23 s (12 atoms, 168 k-points, spin-polarised, light settings) on 16 vCPUs (Intel Xeon), summing to 79 s.", "r²SCAN relaxation (6 atoms, 360 k-points, 6 steps): 10 s on 16 vCPUs (Intel Xeon).", "r²SCAN single point with band energies (6 atoms, 420 k-points, bands at 516 k-points): 10 s on 16 vCPUs (Intel Xeon).", "Together these used 39 vCPU-minutes."]}}